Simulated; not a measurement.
{"formula": "UFe2Ge2", "space_group": "I4/mmm", "property": "orbital make-up of the electronic states", "method": {"name": "r²SCAN, with Löwdin's projections of the states", "program": "our DFT code", "known_error": "In our tests on 61 crystals, our DFT code and VASP agreed within 0.05 eV on a centre and 1 point on a share nine times in ten, but another choice of orbitals often changes a share by 10 to 60% of itself, and typically moves a centre by 0.1 eV, or by 0.3 for an early metal's d and 0.7 for a metal's p."}, "notes": ["Our DFT code projects the states on free atoms' orbitals, made orthogonal by Löwdin's method, and our own script averages over energy, so counts and shares are approximate.", "A shell's centre is the mean energy of the middle 80% of its filled states, over all its element's atoms, and its marks are the means around their 10% and 90% points. Its count includes its share of the bonds, so a formally empty shell has one too.", "Energies are from the Fermi level, and states are counted down to −12 eV, or −17 for U 6d, Ge 4s and Ge 4p. A shell may have gaps between its marks, so its centre is a mean and needn't be a level. Weight in a distant band can pull a mark far out, and the centre too.", "In reality the 5f states of U are much changed by spin–orbit coupling and by correlation, which are left out, so their figures are only a rough guide.", "Densities of states are of both spins, and are converged to about 5%, except beside narrow peaks and in dips. Those at the Fermi level are averaged over about 0.1 eV, so beside a steep edge they take in its tail.", "The rest of the states lies in shells that aren't named, such as most elements' outer s, or in no orbital, as between the atoms. Most metals' empty p shells aren't projected on, so their neighbours' counts and shares take in part of that weight.", "The d shell of U is wide enough to take in part of the neighbours' states, so its weight in the filled states and at the Fermi level can be too high.", "The remaining notes are on the crystal's structure and ground state.", "A partly filled 5f shell has several states in r²SCAN, and a calculation can end in one that is up to 0.1 eV per atom above the lowest, with another gap and another ranking of the magnetic orders. In our tests, r²SCAN's volumes for metals with moments on uranium ran from 4% too small to 7% too large.", "DFT can miss strong correlation in the 5f bands of uranium, so the real states at the Fermi level may be quite different.", "r²SCAN can give a metal moments that are too large, or that the real one lacks, and can choose the wrong order."], "caution": "The crystal's structure or ground state is in some doubt; see the notes after the results.", "values": {"filled_shells": {"U 6d": {"electrons_per_atom": 2.8, "centre_eV": -2.95, "lower_mark_eV": -8.9, "upper_mark_eV": -0.5}, "U 5f": {"electrons_per_atom": 3.0, "centre_eV": -0.51, "lower_mark_eV": -1.9, "upper_mark_eV": -0.2}, "Fe 3d": {"electrons_per_atom": 6.7, "centre_eV": -2.77, "lower_mark_eV": -4.4, "upper_mark_eV": -0.7}, "Ge 4s": {"electrons_per_atom": 1.3, "centre_eV": -9.25, "lower_mark_eV": -10.8, "upper_mark_eV": -4.9}, "Ge 4p": {"electrons_per_atom": 3.0, "centre_eV": -3.31, "lower_mark_eV": -6.1, "upper_mark_eV": -1.0}}, "states_at_the_fermi_level_per_eV_per_atom": 0.59, "mean_states_per_eV_per_atom_in_ranges_from_the_fermi_level": {"−1.5 to 0 eV": 1.11, "−0.3 to 0 eV": 1.12, "0 to 0.3 eV": 0.36, "0 to 1.5 eV": 1.04}, "shares_at_the_fermi_level_percent": {"Fe 3d": 39, "U 5f": 32, "U 6d": 15, "Ge 4p": 10, "Ge 4s": 1, "the rest": 3}, "states_at_the_fermi_level_per_eV_per_atom_of_its_element": {"U 6d": 0.43, "U 5f": 0.94, "Fe 3d": 0.57, "Ge 4s": 0.014, "Ge 4p": 0.15}}, "structure": {"cell": {"a": 4.041, "c": 10.395}, "sites": [["U", "2a", 0, 0, 0], ["Fe", "4d", 0, 0.5, 0.25], ["Ge", "4e", 0, 0, 0.3816]], "relaxed_in": "r²SCAN", "starting_structure": "a calculated one from the Materials Project"}, "ground_state": {"method": "r²SCAN", "program": "our DFT code", "energy_above_hull_meV_per_atom": 0, "magnetic_order": "ferrimagnetic"}, "notes_on_the_results": {"notes": ["Within 1.5 eV of the Fermi level the density of states, per eV and atom and averaged over about 0.1 eV, is highest (2.17) at +1.45 eV. Within 1.5 eV of the Fermi level it is lowest (0.30) at +0.20 eV.", "The remaining notes are on the crystal's structure and ground state.", "Learned potentials relaxed some other structures of this formula and put them higher, and DFT didn't calculate them, so one may still be lower.", "The ground state's moments on uranium are the spins alone, without the orbital moments that spin–orbit coupling brings. The real moments on uranium, and their order, may be quite different, and in many such metals they vanish."]}, "run_times": {"this_property": ["Our DFT code, r²SCAN single point with density of states (5 atoms, 10×10×10 k-mesh, 17×17×17 k-mesh for the density of states, spin-polarised): 30 s on 16 vCPUs (AMD EPYC)."]}}